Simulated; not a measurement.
{"formula": "Bi6MgO8(SO4)2", "space_group": "C2", "property": "point defect", "of": {"defect": "Li on Mg's site"}, "method": {"name": "r²SCAN supercell at one k-point, searched from several starting structures in PBEsol, corrected for its size, and set against HSE06's band edges", "program": "VASP 6.6.1, with our DFT code for the band edges and the permittivity, and pydefect 0.10.1 for the correction", "known_error": "Twenty-four acceptors' levels were 0.26 eV from measured ones on average, and mostly too deep, and localised holes were up to 0.8 eV too deep; formation energies were 0.5 eV off for Schottky and Frenkel pairs, nearly all in halides, and a like calculation of neutral oxygen vacancies was 0.8 eV off."}, "notes": ["Charges from +1 to −1 were calculated, in a supercell of 75 atoms whose images lie 11.3 Å apart. There, at one mean-value k-point, away from Γ, VASP relaxed nine defect structures with PBEsol, and then, with r²SCAN, the best at each charge that the defect held. A relaxation stops, often at its first step in the second functional, once it is predicted to gain under 4 meV more in the first or 8 meV in the second, and that gain is counted. One that runs out of steps may have up to 50 meV left. The size correction (after Kumagai and Oba) uses a static permittivity of 13 to 28 by axis.", "The remaining notes are on the crystal's structure and ground state.", "With spin–orbit coupling a gap in r²SCAN is usually too narrow, so it needn't be nearer the real one than the gap without."], "caution": "Some of these results are doubtful; see the notes after them.", "values": {"host_band_gap_eV": 4.3, "stable_charges": [1, 0, -1], "transition_levels": [{"charges": "+1/0", "above_valence_band_eV": null, "below_conduction_band_eV": null}, {"charges": "0/-1", "above_valence_band_eV": 0.94, "below_conduction_band_eV": 3.36, "kind": "hole localised at the defect"}], "formation_energy_with_fermi_level_at_valence_band_top_eV": {"+1": 0.47, "0": 1.07, "-1": 2.02}, "formation_energy_with_fermi_level_in_mid_gap_eV": -0.14, "growth_for_these_energies": {"favours_the_defect": "most", "chemical_potentials_from_elements_at_0_K_eV": {"Li": -3.19, "Mg": -5.58}, "in_equilibrium_with": ["O₂ gas at 1000 K and 1 bar", "solid Bi₁₄O₂₀(SO₄) from the Materials Project", "solid Bi₂O₂(SO₄) from OQMD", "solid Li₂SO₄ from the Materials Project"]}, "unpaired_electrons": {"+1": 0, "0": 1, "-1": 0}, "capture_of_a_carrier": {"charge_before": 0, "captures": "electron", "zero_phonon_line_eV": 3.36, "relaxation_energy_eV": 1.05, "mean_phonon_energy_meV": 45, "huang_rhys_factor": 23.5, "classical_barrier_to_nonradiative_capture_eV": 1.27, "emission_peak_if_radiative_eV": 2.31, "emission_width_at_300_K_eV": 0.61}}, "structure": {"cell": {"a": 15.557, "b": 5.543, "c": 11.347, "beta": 131.85}, "sites": [["Bi", "4c", 0.0221, 0, 0.6947], ["Bi", "4c", 0.1535, 0.5054, 0.6457], ["Bi", "4c", 0.1608, 0.5787, 0.9906], ["Mg", "2a", 0, 0.9898, 0], ["S", "4c", 0.142, 0.4674, 0.2733], ["O", "2b", 0, 0.2774, 0.5], ["O", "2b", 0, 0.7558, 0.5], ["O", "4c", 0.0696, 0.4965, 0.3145], ["O", "4c", 0.093, 0.9313, 0.9436], ["O", "4c", 0.1061, 0.2437, 0.1776], ["O", "4c", 0.1192, 0.6775, 0.1723], ["O", "4c", 0.1622, 0.7286, 0.8111], ["O", "4c", 0.1729, 0.2339, 0.8141], ["O", "4c", 0.2348, 0.9551, 0.5871]], "relaxed_in": "r²SCAN", "starting_structure": "a guess, made by putting other elements into another crystal's structure, and relaxing or resizing it with learned potentials"}, "ground_state": {"method": "r²SCAN", "program": "our DFT code", "energy_above_hull_meV_per_atom": 0, "magnetic_order": "none"}, "notes_on_the_results": {"notes": ["Aligned by the mean electrostatic potential, HSE06's valence-band top lies 0.55 eV below r²SCAN's, and its conduction-band bottom 0.23 eV above r²SCAN's, whose gap is 3.52 eV with the supercell's settings. These values leave out spin–orbit coupling, which narrows the ground state's gap by 0.33 eV. Unless it is said below, a deep level stays put while those edges move, so its depth changes by that edge's shift.", "The level (+1/0) isn't settled, since if the localised hole comes out too deep, it comes out too near the valence band. The crossing (+1/−1) doesn't depend on that, and lies 0.77 eV above the valence-band top. At the level (0/−1) the hole is localised on a single O (one with 2 Bi and 1 Li neighbours). Its energy is taken from the orbital that it empties, in the distorted cell with that orbital filled, since r²SCAN would spread it out, and moves with the valence-band top from r²SCAN to HSE06.", "At a charge of −1, it has 4 O at 1.95 to 2.06 Å, where Mg had 6 O at 1.96 to 2.33 Å (of which 2 O are now 2.71 Å away), and lies 0.3 Å off the site. At a charge of +1, it has 4 O at 1.98 to 2.07 Å, where Mg had 6 O at 1.96 to 2.33 Å (of which 2 O are now 2.69 Å away), and lies 0.3 Å off the site. At a charge of 0 the defect has the localised hole. 76% of its orbital is on one O. The O's bond to Li, of 1.95 Å, lengthens by 0.04 Å, and its 2 bonds to Bi, of 2.09 to 2.23 Å, lengthen by between 0.14 and 0.22 Å.", "At a charge of 0 the defect can capture an electron from the conduction-band bottom, which frees 3.36 eV. The atoms then move, by 3.8 amu^½ Å in mass-weighted distance, and give 1.05 eV to phonons, so the emission peaks at 2.31 eV. Of that relaxation, 0.35 eV is the correction for the cell's size, mostly for the ions' polarisation beyond it. The motion and its forces are only those within the cell. By the forces that set off that motion, the phonons' mean energy is 45 meV, and so the Huang–Rhys factor is 23. That makes the band 0.51 eV wide at half its height in the cold, and 0.61 eV at 300 K. The two states' parabolas cross 1.3 eV up, which is the classical barrier to capture without light. Any error in HSE06's gap passes into these energies. Stiff modes rule the phonons' mean energy, so the Huang–Rhys factor is a lower bound. The electron is taken from its band's edge, though by this method it first traps itself in this crystal, by 0.18 eV, which would lower the zero-phonon line by as much. In our tests in GaN, this method's emission peaks were 0.15 to 0.9 eV too low.", "By this method a hole also traps itself in the perfect crystal, by 0.67 eV, so no more than the rest of its depth binds it to the defect.", "These numbers aren't settled, and are only for information. Counted from the valence-band top, the runs put the level (+1/0) at 0.61 eV.", "O₂ is taken as no richer than at 1000 K and 1 bar, and all else is at 0 K. With the Fermi level less than 2.29 eV below the conduction-band bottom its energy is below zero, so it would form until it had pushed the Fermi level back.", "The charge 0 is stable by only 0.17 eV, which is within this method's error, so it may not be stable at all. This Li has no valence electron left to give once the defect's charge is −1, so at +1 the further holes are on the host's atoms. Only the nearest neighbours are listed, so longer bonds may be left out. In such a compound of Bi, HSE06's gap may be too wide as well as too narrow, and the levels' depths err with it. The edges' error also passes into the formation energies of charged states, and of those with a shallow or localised carrier.", "The remaining notes are on the crystal's structure and ground state.", "Without spin–orbit coupling, a wide gap in r²SCAN of an oxide of Bi is typically within about 10% of the measured edge of absorption."]}, "run_times": {"this_property": ["Our DFT code, r²SCAN single point (25 atoms, 24 k-points): 19 s on 4 vCPUs (Intel Xeon).", "Our DFT code, HSE06 single point with band energies (25 atoms, 24 k-points, bands at 1 k-point): 2.5 min on 16 vCPUs (Intel Xeon).", "Our DFT code, r²SCAN single point with band energies (25 atoms, 72 k-points, bands at 4 k-points): 15 s on 16 vCPUs (Intel Xeon).", "Our DFT code, r²SCAN DFPT Γ-point phonons, permittivity and Born charges with their ground state (25 atoms, 24 k-points, further k-points of its own for the field's response): 2.3 min on 16 vCPUs (Intel Xeon).", "pydefect, finite-size charge corrections, 16 runs: 2 to 5 s each on 4 vCPUs (AMD EPYC), summing to 50 s.", "Its runs, timed or not, include those on the perfect crystal, and any on an element, but not those behind its hull of competing phases."]}}